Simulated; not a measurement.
{"formula": "C10H6N2O6Re2", "space_group": "P2_1/m", "property": "spin–orbit splittings at the band edges", "method": {"name": "r²SCAN with spin–orbit coupling", "program": "dft", "known_error": "In our tests on 11 semiconductors with no atom heavier than tellurium, r²SCAN's split-off energies were typically 5% under the measured ones (in Carrier and Wei, arXiv:cond-mat/0403409), while its gaps are usually too narrow, and its spin splittings have had only one test against measurement (Sakano et al., arXiv:1205.3005)."}, "notes": ["The bands, and so the gap, were made self-consistent with spin–orbit coupling, with no atom moved.", "The crystal has an inversion, which with time reversal keeps every level twofold, so no band's spins are split.", "Coordinates of k are in the reciprocal axes of the conventional cell.", "The remaining notes are on the crystal's structure and ground state.", "In a crystal of molecules, the gap in r²SCAN+rVV10 was typically 35 to 45% narrower than by G₀W₀ in our tests."], "values": {"r²SCAN_gap_without_the_coupling_eV": 2.12, "r²SCAN_gap_with_the_coupling_eV": 2.06, "valence_top_at": "near k = (0.38, 0, −0.17)", "conduction_bottom_at": "Γ", "valence_spin_splitting_meV": 0, "valence_spin_splitting_coefficient_α_eV_Å": 0, "conduction_spin_splitting_meV": 0, "conduction_spin_splitting_coefficient_α_eV_Å": 0}, "structure": {"cell": {"a": 5.475, "b": 15.452, "c": 7.844, "beta": 100.26}, "sites": [["Re", "4f", 0.1466, 0.1592, 0.2596], ["C", "4f", 0.0169, 0.1317, 0.4646], ["C", "4f", 0.0811, 0.5824, 0.876], ["C", "4f", 0.3829, 0.0656, 0.3024], ["C", "4f", 0.369, 0.1634, 0.9092], ["C", "4f", 0.4651, 0.2055, 0.7786], ["O", "4f", 0.0624, 0.6159, 0.4119], ["O", "4f", 0.2252, 0.5403, 0.9653], ["O", "4f", 0.5222, 0.009, 0.3234], ["N", "4f", 0.2881, 0.2065, 0.0346], ["H", "2e", 0.3507, 0.25, 0.3655], ["H", "2e", 0.9226, 0.25, 0.2027], ["H", "4f", 0.3574, 0.0938, 0.9161], ["H", "4f", 0.4657, 0.6677, 0.3188]], "relaxed_in": "r²SCAN+rVV10", "starting_structure": "a measured one from the Crystallography Open Database"}, "ground_state": {"method": "r²SCAN+rVV10", "program": "dft", "energy_above_hull_meV_per_atom": 320, "magnetic_order": "none"}, "notes_on_the_results": {"notes": ["Without the coupling, neither edge is a threefold level that lies clear of the other bands, so no split-off energy is given.", "The remaining notes are on the crystal's structure and ground state.", "Its volume ends 7% smaller than in the measured structure from which it began. The calculation leaves out thermal and zero-point expansion."]}, "run_times": {"this_property": ["r²SCAN single point, 2 runs (52 atoms): 6 s (18 k-points) and 37 s (72 k-points) on 16 vCPUs.", "r²SCAN single point with band energies, 2 runs (52 atoms, 18 k-points): 29 s (bands at 31 k-points) and 41 s (bands at 48 k-points) on 16 vCPUs (Intel Xeon).", "r²SCAN+SOC single point with band energies (52 atoms, 18 k-points, with a search for the band edges over many further k-points): 26 s on 16 vCPUs (AMD EPYC).", "Together these used 37 vCPU-minutes."]}}